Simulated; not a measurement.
{"material": "amorphous As₂₉Ge₁₅S₄₆Te₁₀", "family": "infrared chalcogenide glasses", "design": {"base": "S", "second": "As", "second_percent": 29, "third": "Te", "third_percent": 10, "fourth": "Ge", "fourth_percent": 15}, "nominal_atomic_percent": {"As": 29.0, "Ge": 15.0, "S": 46.0, "Te": 10.0}, "method": "One cell of this glass, which learned potentials quenched from the melt and DFT then relaxed. One cell's values scatter about the glass's. The melts were cooled under a load, which was chosen to bring six trial glasses near their measured densities. So fast a quench leaves more disorder than a real glass has, and the composition may really crystallise or unmix. VASP then calculated the cells in r²SCAN+rVV10 at one k-point, without spin. A cell counts as relaxed if no force is over 0.15 eV/Å. A learned potential proposes how the ions follow a strain or a field, and directions in which it slides are pinned. That can leave one cell's modulus a fifth too high. The moduli are Voigt's averages, an upper bound. Neighbours are counted within 0.4 Å of the sum of their covalent radii but not across four-membered rings, and their means are over the atoms. The mean bond length averages each kind of bond's median. The formation energy is from the elements' crystals and molecules, whose runs had their own cutoff and k-meshes, with no correction. The electrons' responses are plain r²SCAN's. The spectrum is of independent electrons on a finer mesh, with the empty bands raised by HSE06's shift. Tauc's line is fitted where α is 100,000 to 400,000 per cm. The index is at 1550 nm, from that spectrum alone. The index leaves out the defects' absorption, below the Tauc gap or under 0.25 eV in r²SCAN. A nearly gapless cell's index can be a fifth from the others'.", "check_against_measurements": {"summary": "Against measurements on chalcogenide films and glasses, this method's mean error, and its root-mean-square error in a change, were: density 3% low and 4% (32 cases, and 1 with no value); Young's modulus 14% low and 20% (32 cases); index 7% high and 11% (18 cases); dielectric constant κ 4% high and 24% (8 cases, and 2 with no value); Tauc gap 22% low and 29% (27 cases). Over amorphous materials of all sorts, they were 1% high and 2% for 50 bond lengths, and 1% high and 13% for 53 coordination numbers. Between like materials the Tauc gap did no better than predicting no change. There were too few cases to judge dielectric constant κ. No formation energy or thermal conductivity was compared.", "properties": {"density": {"bar": "met", "least_change_taken_as_resolved": "10%"}, "Young's modulus": {"bar": "missed, with an error in a change of 20%, against a bar of 13% and 44% for predicting no change", "least_change_taken_as_resolved": "22%"}, "refractive index": {"bar": "missed, with an error in a change of 11%, against a bar of 3.5% and 22% for predicting no change", "least_change_taken_as_resolved": "13%"}, "mean bond length": {"bar": "missed, with an error in a change of 2.7% among films, against a bar of 2% and 22% for predicting no change", "least_change_taken_as_resolved": "4%"}, "mean coordination number": {"bar": "missed, with an error in a change of 13% (15% among films), against a bar of 10% and 69% for predicting no change", "least_change_taken_as_resolved": "17%"}}, "failed": {"Tauc gap, between like materials": "an error in a change of 29%, against a bar of 9% and 24% for predicting no change"}}, "atoms_in_the_cell": {"As": 28, "Ge": 15, "S": 45, "Te": 10}, "density_g_per_cm3": 3.576, "youngs_modulus_gpa": 21.005, "mean_coordination": 2.571, "mean_bond_length_angstrom": 2.347, "formation_energy_ev_per_atom": -0.118, "static_dielectric_constant": 9.664, "refractive_index": 2.691, "tauc_gap_ev": 1.451, "bulk_modulus_gpa": 14.352, "shear_modulus_gpa": 8.361, "electronic_dielectric_constant": 6.918, "hse06_gap_between_levels_at_gamma_ev": 1.092, "failures": [], "structure_from_the_learned_potential": {"cubic_cell_side_angstrom": 14.089, "positions_angstrom": {"As": [[7.684, 0.881, 13.659], [8.105, 7.424, 0.821], [6.39, 13.932, 7.59], [10.288, 8.946, 8.893], [3.103, 10.733, 8.297], [7.576, 1.263, 2.043], [13.333, 1.622, 1.774], [3.005, 12.87, 0.708], [13.37, 9.897, 7.601], [3.077, 8.674, 1.599], [8.124, 0.617, 5.95], [12.212, 10.683, 0.303], [11.644, 5.575, 14.061], [11.421, 6.25, 10.465], [3.989, 13.4, 4.433], [11.281, 11.093, 8.191], [5.136, 3.408, 1.66], [13.037, 3.001, 4.923], [12.134, 7.753, 7.65], [11.919, 11.998, 10.375], [1.67, 10.089, 5.218], [13.923, 8.161, 12.726], [10.124, 0.363, 13.774], [9.066, 3.542, 7.752], [9.469, 6.392, 13.085], [5.545, 12.204, 6.044], [9.382, 12.111, 13.44], [8.51, 3.573, 1.958]], "Ge": [[4.949, 1.613, 6.738], [10.708, 8.398, 3.688], [12.387, 10.207, 5.377], [7.044, 9.371, 11.13], [3.358, 6.14, 3.269], [9.516, 12.347, 11.02], [5.876, 4.0, 8.993], [5.746, 7.48, 9.205], [3.479, 1.383, 9.777], [4.023, 8.008, 6.259], [10.915, 5.137, 5.326], [1.699, 1.174, 12.811], [2.511, 12.236, 11.421], [13.885, 12.555, 3.123], [10.484, 0.842, 8.981]], "S": [[12.899, 12.643, 1.086], [0.747, 13.346, 12.195], [12.463, 12.406, 4.831], [4.058, 13.357, 10.25], [13.11, 5.147, 5.715], [1.91, 2.419, 10.956], [4.484, 5.669, 9.551], [3.622, 0.781, 13.854], [2.532, 8.518, 7.859], [5.87, 3.662, 6.805], [6.118, 7.98, 7.05], [0.761, 0.506, 3.098], [12.745, 7.511, 0.475], [3.484, 5.989, 5.499], [4.937, 9.241, 10.309], [13.277, 6.681, 9.296], [10.737, 2.979, 4.835], [7.193, 12.754, 13.586], [4.811, 1.417, 4.533], [12.894, 8.869, 3.653], [0.276, 2.453, 13.945], [4.84, 7.334, 2.1], [7.995, 4.332, 9.601], [1.511, 11.126, 3.162], [0.148, 10.228, 13.496], [10.045, 14.027, 6.983], [12.538, 5.075, 12.043], [1.594, 10.726, 10.043], [12.408, 0.005, 9.691], [6.677, 4.597, 2.8], [10.215, 9.504, 5.58], [8.893, 0.372, 10.487], [13.599, 3.62, 2.801], [2.882, 1.673, 7.656], [10.956, 3.03, 8.884], [3.654, 11.378, 13.153], [3.239, 3.99, 2.736], [7.871, 11.145, 10.007], [1.59, 7.335, 2.619], [3.863, 9.594, 4.7], [10.231, 6.232, 3.502], [5.5, 2.202, 10.229], [9.602, 5.648, 7.049], [1.917, 11.836, 6.649], [7.683, 7.381, 10.302]], "Te": [[9.322, 9.507, 1.842], [7.817, 12.392, 4.728], [6.644, 9.292, 13.701], [9.929, 0.093, 2.299], [5.029, 4.612, 13.341], [2.674, 7.874, 13.082], [5.176, 12.567, 2.216], [11.082, 8.786, 11.419], [8.363, 4.011, 13.422], [2.297, 5.22, 13.436]]}}, "structure_relaxed_by_dft": {"cubic_cell_side_angstrom": 13.997, "positions_angstrom": {"As": [[7.638, 0.883, 13.659], [7.94, 7.332, 0.873], [6.317, 13.809, 7.554], [10.185, 8.946, 8.847], [3.085, 10.646, 8.261], [7.628, 1.206, 2.148], [13.295, 1.664, 1.786], [2.995, 12.804, 0.675], [13.322, 9.772, 7.552], [3.059, 8.623, 1.504], [8.068, 0.602, 5.925], [12.005, 10.817, 0.252], [11.556, 5.546, 0.112], [11.284, 6.178, 10.518], [3.904, 13.256, 4.386], [11.265, 11.051, 8.128], [5.178, 3.406, 1.606], [13.031, 3.047, 4.914], [12.012, 7.658, 7.644], [11.896, 11.932, 10.324], [1.717, 10.016, 5.137], [13.682, 8.172, 12.634], [10.115, 0.346, 13.688], [9.003, 3.507, 7.711], [9.38, 6.313, 13.101], [5.491, 12.048, 6.006], [9.322, 12.002, 13.411], [8.534, 3.523, 1.912]], "Ge": [[4.894, 1.573, 6.668], [10.59, 8.346, 3.677], [12.31, 10.117, 5.356], [7.029, 9.316, 11.064], [3.31, 6.067, 3.18], [9.501, 12.265, 10.993], [5.826, 3.937, 8.941], [5.749, 7.391, 9.136], [3.402, 1.356, 9.692], [4.031, 7.899, 6.185], [10.815, 5.098, 5.295], [1.677, 1.19, 12.719], [2.436, 12.133, 11.349], [13.818, 12.503, 3.104], [10.482, 0.829, 8.936]], "S": [[12.836, 12.716, 1.082], [0.702, 13.256, 12.174], [12.462, 12.329, 4.88], [3.968, 13.223, 10.129], [13.0, 5.204, 5.689], [1.814, 2.395, 10.828], [4.449, 5.615, 9.524], [3.636, 0.798, 13.715], [2.545, 8.426, 7.791], [5.833, 3.624, 6.747], [6.137, 7.809, 6.963], [0.771, 0.577, 3.165], [12.534, 7.555, 0.52], [3.448, 5.887, 5.415], [4.931, 9.166, 10.207], [13.123, 6.572, 9.304], [10.713, 2.927, 4.851], [7.04, 12.748, 13.348], [4.742, 1.358, 4.472], [12.787, 8.779, 3.628], [0.321, 2.525, 13.865], [4.81, 7.254, 2.053], [7.938, 4.305, 9.561], [1.55, 11.064, 3.105], [0.029, 10.246, 13.288], [9.971, 13.848, 6.984], [12.445, 5.024, 12.088], [1.563, 10.571, 10.005], [12.431, 0.025, 9.627], [6.722, 4.586, 2.771], [10.127, 9.459, 5.579], [8.901, 0.396, 10.466], [13.544, 3.695, 2.805], [2.828, 1.676, 7.569], [10.917, 3.023, 8.814], [3.637, 11.284, 13.053], [3.239, 3.904, 2.631], [7.867, 11.065, 9.912], [1.559, 7.292, 2.548], [3.893, 9.496, 4.623], [10.091, 6.181, 3.473], [5.447, 2.125, 10.165], [9.515, 5.618, 7.034], [1.92, 11.769, 6.606], [7.679, 7.305, 10.274]], "Te": [[9.206, 9.425, 1.814], [7.734, 12.305, 4.643], [6.583, 9.279, 13.612], [10.02, 0.115, 2.325], [5.038, 4.666, 13.218], [2.64, 7.869, 12.918], [5.19, 12.55, 2.165], [10.938, 8.761, 11.384], [8.302, 3.943, 13.255], [2.305, 5.208, 13.229]]}}, "run_times": ["melt and quench on a learned NEP in LAMMPS, and an anneal on PET-MAD-S 1.6, 6 runs (98 to 102 atoms): 821 to 1,360 s each on 4 vCPUs (AMD EPYC, Intel Xeon).", "r²SCAN+rVV10 relaxation in VASP, 6 runs (98 to 102 atoms): 446 to 1,208 s each on 16 vCPUs (AMD EPYC, Intel Xeon).", "r²SCAN response to a field in VASP, 4 runs (98 to 102 atoms): 2,306 to 3,555 s each on 16 vCPUs (AMD EPYC).", "r²SCAN+rVV10 force constants in VASP, 4 runs (98 to 102 atoms): 421 to 1,080 s each on 16 vCPUs (AMD EPYC, Intel Xeon).", "r²SCAN+rVV10 elastic constants in VASP, 5 runs (98 to 102 atoms): 851 to 1,665 s each on 16 vCPUs (AMD EPYC, Intel Xeon).", "HSE06 levels in VASP, 4 runs (98 to 102 atoms): 184 to 205 s each on 16 vCPUs (AMD EPYC).", "r²SCAN optical spectrum in VASP, 4 runs (98 to 102 atoms): 504 to 1,089 s each on 16 vCPUs (AMD EPYC).", "r²SCAN+rVV10 elastic constants in VASP, with no result: 1,931 s on 16 vCPUs (Intel Xeon)."]}